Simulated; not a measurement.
{"formula": "BaIrZn2Ge", "space_group": "P4/mmm", "property": "electric field gradients and quadrupole couplings", "method": {"name": "r²SCAN", "program": "dft", "known_error": "These runs use's own PAW data, which differ from the ground state's."}, "notes": ["The gradients are for atoms at rest. Vzz is the tensor's principal value of largest size. A coupling is the size of eQVzz/h, for the isotope's tabulated quadrupole moment Q (Stone, IAEA, INDC(NDS)-0833, 2021).", "Spin–orbit coupling is left out, which can move the gradients at and beside Ir. In our tests it moved some heavy elements' by next to nothing, and Bi's in Bi₂Se₃ by over half."], "caution": "Some of these results are doubtful; see the notes after them.", "structure": {"cell": {"a": 4.902, "c": 4.727}, "sites": [["Ba", "1a", 0, 0, 0], ["Ir", "1d", 0.5, 0.5, 0.5], ["Zn", "2e", 0, 0.5, 0.5], ["Ge", "1c", 0.5, 0.5, 0]], "relaxed_in": "r²SCAN", "starting_structure": "a calculated one from the Alexandria database"}, "values": {"sites": {"Ba": {"Vzz_1e21_V_per_m2": -1.27, "asymmetry": 0.0, "isotope": "137Ba", "quadrupole_coupling_size_MHz": 7.25, "highest_NQR_line_MHz": 3.63}, "Ir": {"Vzz_1e21_V_per_m2": 4.9, "asymmetry": 0.0, "Vzz_axis": "along c (towards a neighbouring Ge)", "isotope": "191Ir", "quadrupole_coupling_size_MHz": 96.7, "highest_NQR_line_MHz": 48.3}, "Zn": {"Vzz_1e21_V_per_m2": -15.8, "asymmetry": 0.26, "isotope": "67Zn", "quadrupole_coupling_size_MHz": 46.7, "highest_NQR_line_MHz": 13.8}, "Ge": {"Vzz_1e21_V_per_m2": -24.4, "asymmetry": 0.0, "isotope": "73Ge", "quadrupole_coupling_size_MHz": 115, "highest_NQR_line_MHz": 19.2}}}, "ground_state": {"method": "r²SCAN", "program": "dft", "energy_above_hull_meV_per_atom": 71, "magnetic_order": "none"}, "notes_on_the_results": {"notes": ["By Löwdin's projections in the DFT code, Ir's d orbitals hold 8.32 electrons, and dxy + dx²−y² − (dxz + dyz)/2 − dz² is +0.31, with z along the axis of Vzz. These counts move charge from anions to cations, so they compare only between sites with like neighbours, and to about 0.03 electron. A positive imbalance makes Vzz more positive, but uneven p orbitals, which aren't counted, often outweigh it.", "The gradient at Ir is less sure than the known error says.", "At Ba, Zn and Ge, a coarser mesh of k-points may change the gradient by up to a quarter, or by 0.04 × 10²¹ V/m² where it is small."]}, "run_times": {"this_property": ["r²SCAN single point with electric field gradients (5 atoms, 3,528 k-points): 45 s on 4 vCPUs (Intel Xeon).", "r²SCAN single point with electric field gradients on a coarser k-mesh as a check (5 atoms, 1,620 k-points): 48 s on 4 vCPUs (Intel Xeon).", "r²SCAN single point (5 atoms, 768 k-points): 17 s on 4 vCPUs (AMD EPYC).", "Together these used 7.3 vCPU-minutes."]}}